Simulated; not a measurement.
{"formula": "KY2AgS4", "space_group": "Cmcm", "property": "effective masses", "method": {"name": "r²SCAN without spin–orbit coupling or phonons, as the bare bands' conductivity masses, averaged over each edge's carriers at 300 K", "program": "The DFT code and BoltzTraP2 26.3.1", "known_error": "In our tests against HSE06 with spin–orbit coupling, r²SCAN's mean masses were 8% off for the electrons of 12 semiconductors and 13% off for the holes of nine, which were mostly too light."}, "notes": ["A carrier's mass is the harmonic mean over directions.", "The distance to the next band is the least at one k-point, among the states within 0.1 eV of the edge.", "Coordinates of k are in the reciprocal axes of the conventional cell.", "The remaining notes are on the crystal's structure and ground state.", "r²SCAN puts Cu's and Ag's filled d levels too high, so such a compound's gap is typically 0.6 to 1.1 eV too narrow, and can close."], "values": {"electron_mass_mₑ": 0.82, "electron_masses_by_direction_mₑ": {"along a": 0.37, "along b": 1.2, "along c": 13}, "electron_density_of_states_mass_mₑ": 1.7, "effective_density_of_conduction_states_at_300_K_per_cm3": 5.6e+19, "conduction_bottom_at": "zone-boundary point k = (0, 1, 0)", "distance_to_the_next_conduction_band_eV": 0.0, "hole_mass_mₑ": 0.88, "hole_masses_by_direction_mₑ": {"along a": 0.39, "along c": 1.5, "along b": 6.6}, "hole_density_of_states_mass_mₑ": 1.3, "effective_density_of_valence_states_at_300_K_per_cm3": 3.7e+19, "valence_top_at": "Γ", "distance_to_the_next_valence_band_eV": 0.08}, "structure": {"cell": {"a": 4.038, "b": 13.43, "c": 14.152}, "sites": [["K", "4c", 0, 0.1165, 0.25], ["Ag", "4c", 0, 0.8365, 0.25], ["Y", "8f", 0, 0.3678, 0.0651], ["S", "4a", 0, 0, 0], ["S", "4c", 0, 0.4443, 0.25], ["S", "8f", 0, 0.2648, 0.6024]], "relaxed_in": "r²SCAN", "starting_structure": "a calculated one, made by putting other elements into a structure from the Materials Project or the Crystallography Open Database and relaxing it with the learned potential PET-OMat"}, "ground_state": {"method": "r²SCAN", "program": "dft", "energy_above_hull_meV_per_atom": 26, "magnetic_order": "none"}, "run_times": {"this_property": ["r²SCAN single point with band energies, 6 runs (16 atoms, 24 k-points): from 11 s (bands at 40 k-points) to 26 s (bands at 241 k-points) on 16 vCPUs (Intel Xeon), summing to 2.0 min.", "BoltzTraP2, band interpolation and Boltzmann transport (16 atoms, 6 bands, 490 irreducible k-points): 16 s on 4 vCPUs (AMD EPYC).", "Together these used 33 vCPU-minutes."]}}